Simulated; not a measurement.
{"title": "Electromigration barriers: the Ru adatom on RuSi(111)", "crystal": {"formula": "RuSi", "structure": "CsCl type", "space group": "Pm-3m (221)", "r²SCAN conventional cell's edges in Å, and its angles": [2.914, 2.914, 2.914, 90.0, 90.0, 90.0]}, "face": "An ideal cut, bare and relaxed, with no search for a reconstruction or segregation. It has Si outermost. Of this plane's 2 ideal cuts it's the lowest in r²SCAN, at the exact composition. Those cuts are all between whole layers. A face with only part of its top layer wasn't among them, and can be lower.", "method": "Plane-wave PAW DFT, in a periodic slab of 99 atoms, 8.3 Å thick, with its lowest layers held, about 15 Å of vacuum and a dipole correction, at the perfect crystal's lattice at 0 K, with no spin–orbit coupling or zero-point energy. The learned potential PET-MAD proposed the starting structures, and gives none of the values. Structures and vibrations are r²SCAN's, without spin, with 0.25 eV of Gaussian smearing and k-points about 0.25 Å⁻¹ apart. Energies are single points on an interpolated mesh that is twice as fine, extrapolated from 0.15 eV of smearing to none, each with a search for lower electronic and magnetic states at 0.29 Å⁻¹. PBEsol and RPBE take those structures, scaled to their own volumes of the crystal. The smooth cutoff's middle is 450 eV in r²SCAN and 360 eV in the others.", "lab_check": "This method missed its lab check. The main method differed from 11 measured barriers of a metal's own adatom, on faces of Al, Cu, Ir, Rh and W, by 22% on average (9 too high), and gave no value for 1 more. Our limit for passing is 20%. Vacancies, formation energies and compounds' faces are unchecked.", "our_tests": "In r²SCAN, on pure metals, larger slabs moved 47 defects' easiest barriers on average by 5% of their mean size (0.29 eV at most, and 8 by over 10%), their formation energies by 10% (0.22 eV, and 22), and 39 activation energies by 4% (0.28 eV, and 7). Denser k-points moved barriers and activation energies by under 1% on average, and δD's prefactor by up to twofold. Compounds' faces weren't tested so. A search can miss a lower form or route. ", "about": "As this defect travels it carries 1 Ru atom with it. A migration barrier is the highest saddle of the lowest route found on which the defect advances without end, over the lowest form that has the same atoms, which needn't lie on that route. How much it carries depends on its number too, so the activation energy adds its formation energy, with atoms taken from or given to the bulk. That is an effective energy at 300 °C, with the chemical potentials that the bulk's single defects set at the exact composition. δD is its number per area in equilibrium, with its vibrations' entropy, times its diffusion coefficient and an atom's volume, on a terrace with no steps or thermal expansion. Neither δD nor the activation energy is given where it forms for under 0.15 eV in this slab, since a face with so cheap a defect wouldn't stay as it was cut. Rates are from classical harmonic transition-state theory, with the forms in equilibrium with each other, and are poor for barriers under about 0.15 eV. All methods use r²SCAN's vibrations of all the free atoms, in which any mode under 1.0 THz counts as that, but for a saddle's unstable one. Diffusion is that of a walk on the listed hops. A hop with no prefactor of its own takes that of r²SCAN's limiting one, and a form with no vibrations of its own takes the entropy of r²SCAN's lowest. The walk's count of parallel paths can be threefold off. The temperatures stand for a working chip, an accelerated test and the hottest step in making its wiring, at zero pressure. The current's force isn't calculated here. Lengths are in Å, volumes in Å³, charges in e and moments in μB. Bader charges are rough, and are left out where the program found their basins unstable.", "search": {"about": "The potential tried the extra atom's hops, alone and in exchange with a neighbour. The defect could have at most two further misplaced atoms or empty sites, within about 5 Å, and no deeper than 1.6 Å. It sought no saddle over 7 eV. r²SCAN screened the likely hops by single points, and refined the lowest routes by climbing-image elastic bands.", "on the potential": {"forms": 4, "elastic bands": 24}, "in r²SCAN": {"single points": 4, "relaxations": 1, "elastic bands": 1}}, "supercell": [[6.181, 10.7058, 0.0], [-6.181, 10.7058, 0.0], [0.0, 0.0, 23.0]], "top layers of the clean face, in r²SCAN": {"Si": {"mean Bader charge": 0.56}, "Ru": {"mean Bader charge": -0.93}}, "forms, with energies over each method's lowest": [{"form": 1, "energy, eV": {"r²SCAN": 0.0, "PBEsol": 0.0, "RPBE": 0.0}, "in r²SCAN": {"parts": [{"part": "Ru adatom", "height over the top": 0.64, "straight beneath": "Si, 2.3 down", "neighbours": {"Si": "1 at 2.28, 3 at 2.41", "Ru": "3 at 2.86"}, "Bader charge": -0.72, "moment": 0.75}], "structure": {"elements, in order": "Si27Ru18Si27Ru28", "positions": [[-4.1207, 7.1372, 6.5], [0.0, 9.5163, 8.1823], [-2.0603, 8.3267, 9.8645], [-2.0603, 10.7058, 6.5], [2.0603, 13.0849, 8.1823], [0.0, 11.8953, 9.8645], [0.0, 14.2744, 6.5], [-2.0603, 5.9477, 8.1823], [2.0603, 15.4639, 9.8645], [-2.0603, 3.5686, 6.5], [2.0603, 5.9477, 8.1823], [0.0, 4.7581, 9.8645], [0.0, 7.1372, 6.5], [4.1207, 9.5163, 8.1823], [2.0603, 8.3267, 9.8645], [2.0603, 10.7058, 6.5], [0.0, 2.3791, 8.1823], [4.1207, 11.8953, 9.8645], [0.0, 0.0, 6.5], [-2.0603, 13.0849, 8.1823], [-4.1207, 11.8953, 9.8645], [2.0603, 3.5686, 6.5], [0.0, 16.6535, 8.1823], [-2.0603, 15.4639, 9.8645], [4.1207, 7.1372, 6.5], [-4.1207, 9.5163, 8.1823], [0.0, 19.0325, 9.8645], [-2.0603, 8.3267, 7.3411], [-4.1207, 7.1372, 9.0234], [0.0, 11.8953, 7.3411], [-2.0603, 10.7058, 9.0234], [2.0603, 15.4639, 7.3411], [0.0, 14.2744, 9.0234], [0.0, 4.7581, 7.3411], [-2.0603, 3.5686, 9.0234], [2.0603, 8.3267, 7.3411], [0.0, 7.1372, 9.0234], [4.1207, 11.8953, 7.3411], [2.0603, 10.7058, 9.0234], [-4.1207, 11.8953, 7.3411], [0.0, 0.0, 9.0234], [-2.0603, 15.4639, 7.3411], [2.0603, 3.5686, 9.0234], [0.0, 19.0325, 7.3411], [4.1207, 7.1372, 9.0234], [-4.1188, 7.1361, 11.5725], [-0.0067, 9.5138, 13.3983], [-2.0602, 8.2963, 14.8199], [-2.0603, 10.68, 11.5877], [2.0592, 13.0922, 13.3977], [-0.0299, 11.9119, 14.9134], [0.0223, 14.2873, 11.5878], [-2.0603, 5.9476, 13.4046], [2.0868, 15.4794, 14.8199], [-2.0603, 3.5709, 11.5725], [2.0548, 5.9428, 13.3983], [-0.0264, 4.7735, 14.8199], [-0.0019, 7.1361, 11.5725], [4.1207, 9.5164, 13.456], [2.0626, 8.3283, 14.838], [2.0757, 10.6969, 11.5832], [0.0011, 2.3863, 13.3977], [4.1207, 11.8925, 14.8382], [-0.0154, -0.0089, 11.5832], [-2.0604, 13.0849, 13.1886], [-4.0907, 11.9121, 14.9133], [2.0381, 3.5815, 11.5878], [0.0056, 16.6487, 13.3983], [-2.0604, 15.4302, 14.9138], [4.1207, 7.1551, 11.5832], [-4.1139, 9.5138, 13.3982], [-0.0023, 19.0342, 14.838], [0.0023, 9.5175, 10.7068], [-2.0603, 8.2975, 12.3491], [-4.1238, 7.139, 14.0135], [2.0604, 13.0823, 10.7068], [0.0018, 11.8946, 12.3659], [-2.0604, 10.6318, 14.0057], [-2.0603, 5.9476, 10.6778], [2.0855, 15.4785, 12.3492], [0.0641, 14.3112, 14.0061], [2.0626, 5.949, 10.7069], [-0.0252, 4.7726, 12.3492], [-2.0604, 3.565, 14.0135], [4.1207, 9.5163, 10.7009], [2.0611, 8.3272, 12.3697], [0.0032, 7.1389, 14.0135], [-0.0001, 2.3765, 10.7068], [4.1207, 11.8946, 12.3697], [2.0484, 10.7129, 14.019], [-2.0603, 13.0849, 10.7052], [-4.1225, 11.8945, 12.3659], [0.012, 0.007, 14.019], [-0.0023, 16.6549, 10.7069], [-2.0603, 15.4658, 12.3661], [1.9963, 3.6053, 14.006], [-4.123, 9.5175, 10.7068], [-0.0007, 19.033, 12.3697], [4.1207, 7.1236, 14.019], [4.1209, 2.3795, 15.4695]]}}}], "hops, with energies likewise": [{"hop": 1, "from form": 1, "to form": 1, "moves": ["Ru goes 2.76 Å, from Ru's site to off the sites", "Ru goes 2.76 Å, from off the sites to Ru's site", "Si swings aside and back"], "saddle, eV": {"r²SCAN": 2.01, "PBEsol": 2.3, "RPBE": 1.92}, "r²SCAN Vineyard prefactor from form 1, THz": 1.1}], "directions": {"in any direction": {"the hops in one period of r²SCAN's route, each in some orientation and sense": [1], "limiting hop": {"r²SCAN": 1, "PBEsol": 1, "RPBE": 1}, "migration barrier, eV": {"r²SCAN": 2.01, "PBEsol": 2.3, "RPBE": 1.92, "spread": "0.38 eV, or 18% of their mean size"}, "activation energy, with its formation, eV": {"r²SCAN": 3.31, "PBEsol": 3.48, "RPBE": 2.94, "spread": "0.54 eV, or 17% of their mean size"}, "rates": {"r²SCAN unstable mode, i THz": 0.9, "r²SCAN Vineyard prefactor from form 1, in the fixed cell, THz": 1.1, "log10 of the passages over one such saddle each way, per second, over the number of defects in the lowest form": {"100 °C": {"r²SCAN": -15.1, "PBEsol": -19.0, "RPBE": -13.9, "spread": 5.1}, "300 °C": {"r²SCAN": -5.6, "PBEsol": -8.2, "RPBE": -4.8, "spread": 3.4}, "400 °C": {"r²SCAN": -3.0, "PBEsol": -5.2, "RPBE": -2.3, "spread": 2.9}}}, "log10 of the defect's own diffusion coefficient at 300 °C, in cm²/s": {"r²SCAN": -20.2, "PBEsol": -22.8, "RPBE": -19.4}, "log10 of δD, in cm³/s": {"100 °C": {"r²SCAN": -54.6, "PBEsol": -57.0, "RPBE": -49.7, "spread": 7.3}, "300 °C": {"r²SCAN": -39.1, "PBEsol": -40.6, "RPBE": -35.9, "spread": 4.7}, "400 °C": {"r²SCAN": -34.7, "PBEsol": -36.1, "RPBE": -32.0, "spread": 4.1}}, "limiting saddle, in r²SCAN": {"moving atoms": [{"element": "Ru", "off the straight line": 0.16, "neighbours": {"Si": "1 at 2.18, 1 at 2.33, 1 at 2.43, 1 at 2.45", "Ru": "1 at 2.79"}, "Bader charge": -0.85}, {"element": "Ru", "off the straight line": 0.16, "neighbours": {"Si": "1 at 2.18, 1 at 2.33, 1 at 2.42, 1 at 2.45", "Ru": "1 at 2.79"}, "Bader charge": -0.85}, {"element": "Si", "off the straight line": 1.35, "neighbours": {"Ru": "2 at 2.43, 2 at 2.61, 2 at 3.06", "Si": "2 at 2.65, 1 at 2.82"}, "Bader charge": 0.43}], "structure": {"elements, in order": "Si27Ru18Si27Ru28", "positions": [[-4.1207, 7.1372, 6.5], [0.0, 9.5163, 8.1823], [-2.0603, 8.3267, 9.8645], [-2.0603, 10.7058, 6.5], [2.0603, 13.0849, 8.1823], [0.0, 11.8953, 9.8645], [0.0, 14.2744, 6.5], [-2.0603, 5.9477, 8.1823], [2.0603, 15.4639, 9.8645], [-2.0603, 3.5686, 6.5], [2.0603, 5.9477, 8.1823], [0.0, 4.7581, 9.8645], [0.0, 7.1372, 6.5], [4.1207, 9.5163, 8.1823], [2.0603, 8.3267, 9.8645], [2.0603, 10.7058, 6.5], [0.0, 2.3791, 8.1823], [4.1207, 11.8953, 9.8645], [0.0, 0.0, 6.5], [-2.0603, 13.0849, 8.1823], [-4.1207, 11.8953, 9.8645], [2.0603, 3.5686, 6.5], [0.0, 16.6535, 8.1823], [-2.0603, 15.4639, 9.8645], [4.1207, 7.1372, 6.5], [-4.1207, 9.5163, 8.1823], [0.0, 19.0325, 9.8645], [-2.0603, 8.3267, 7.3411], [-4.1207, 7.1372, 9.0234], [0.0, 11.8953, 7.3411], [-2.0603, 10.7058, 9.0234], [2.0603, 15.4639, 7.3411], [0.0, 14.2744, 9.0234], [0.0, 4.7581, 7.3411], [-2.0603, 3.5686, 9.0234], [2.0603, 8.3267, 7.3411], [0.0, 7.1372, 9.0234], [4.1207, 11.8953, 7.3411], [2.0603, 10.7058, 9.0234], [-4.1207, 11.8953, 7.3411], [0.0, 0.0, 9.0234], [-2.0603, 15.4639, 7.3411], [2.0603, 3.5686, 9.0234], [0.0, 19.0325, 7.3411], [4.1207, 7.1372, 9.0234], [-4.198, 7.11, 11.635], [-0.0002, 9.5314, 13.5133], [-2.1581, 8.2975, 14.8286], [-2.0682, 10.6698, 11.5755], [2.1924, 12.969, 13.0141], [0.0003, 11.6763, 15.0563], [-0.0001, 14.3284, 11.5238], [-2.0574, 5.9926, 13.3527], [2.4488, 15.7578, 15.0649], [-2.048, 3.5889, 11.5803], [2.0574, 5.9925, 13.3529], [0.0004, 4.7762, 14.8176], [0.0, 7.1523, 11.5903], [4.1371, 9.5229, 13.4648], [2.1578, 8.2975, 14.8285], [2.0679, 10.6699, 11.5755], [0.0004, 2.4315, 13.4281], [4.1002, 11.9383, 14.8242], [-0.0002, -0.0459, 11.5381], [-2.1934, 12.9691, 13.0143], [-4.1022, 11.9369, 14.824], [2.0485, 3.589, 11.5802], [0.0026, 15.492, 14.0934], [-2.4475, 15.7579, 15.0642], [4.1979, 7.1098, 11.6351], [-4.1377, 9.5227, 13.4658], [-0.0002, 19.1345, 14.8175], [-0.0001, 9.5056, 10.7262], [-2.1031, 8.315, 12.3889], [-4.2229, 7.1403, 14.074], [2.0562, 13.0849, 10.683], [-0.0005, 11.8836, 12.399], [-2.0753, 10.7104, 14.0402], [-2.0964, 5.9441, 10.7341], [2.0188, 15.4201, 12.4469], [1.3986, 13.6828, 14.9113], [2.0967, 5.9442, 10.7339], [0.0005, 4.7745, 12.3703], [-2.0337, 3.5953, 14.0283], [4.1038, 9.5243, 10.6877], [2.1028, 8.3151, 12.3887], [0.0, 7.1671, 14.0223], [-0.0001, 2.388, 10.7001], [4.1662, 11.8899, 12.345], [2.0749, 10.71, 14.0401], [-2.0564, 13.0849, 10.683], [-4.1667, 11.8897, 12.3449], [-0.0005, 0.0577, 14.0168], [0.0, 16.6548, 10.6707], [-2.0188, 15.4204, 12.447], [2.0349, 3.5949, 14.0284], [-4.1039, 9.5242, 10.6877], [-0.0002, 19.1141, 12.3409], [4.2223, 7.1411, 14.0741], [4.7874, 2.9798, 14.9081]]}}}}, "for reference, copper's adatom on (111), calculated alike": {"migration barrier, eV": {"r²SCAN": 0.05, "PBEsol": 0.05, "RPBE": 0.05}, "activation energy, with its formation, eV": {"r²SCAN": 0.94, "PBEsol": 0.99, "RPBE": 0.75}}, "doubts": ["Some of these results are doubtful; see the notes after them."], "notes_on_the_results": {"doubts": ["In r²SCAN the Si adatom on (111) forms for under 0.15 eV, so in equilibrium this face wouldn't stay as it was cut."]}, "run_times": ["r²SCAN relaxation of the crystal, and its stresses in each functional, in the DFT code (2 atoms): 18 s on 16 vCPUs (AMD EPYC).", "r²SCAN relaxation of the clean face in the DFT code (11 atoms): 10 s on 16 vCPUs (Intel Xeon).", "r²SCAN relaxation (99 atoms): 35 s on 16 vCPUs (Intel Xeon Platinum 8488C).", "r²SCAN single point, with a search for lower electronic states, in the DFT code (99 atoms): 692 s on 16 vCPUs (Intel Xeon Platinum 8488C).", "PBEsol single point, with a search for lower electronic states, in the DFT code, 3 runs (99 to 100 atoms): 14 to 21 s each on one H100.", "RPBE single point, with a search for lower electronic states, in the DFT code, 2 runs (99 to 100 atoms): 16 s each on one H100.", "r²SCAN vibrations in the DFT code (99 atoms): 216 s on 16 vCPUs (AMD EPYC).", "search for forms and paths on a learned potential (100 atoms): 1,502 s on 16 vCPUs (Intel Xeon).", "r²SCAN single points on proposed structures in the DFT code (100 atoms): 11 s on one H100.", "r²SCAN relaxation (100 atoms): 10 s on one H100.", "r²SCAN climbing-image elastic band in the DFT code (100 atoms): 1,123 s on 16 vCPUs (Intel Xeon 6975P-C).", "r²SCAN single point, with a search for lower electronic states, in the DFT code, 2 runs (100 atoms): 24 to 43 s each on one H100.", "RPBE single point, with a search for lower electronic states, in the DFT code (100 atoms): 709 s on 16 vCPUs (Intel Xeon).", "r²SCAN vibrations, for some of the atoms, in the DFT code, 2 runs (100 atoms): 63 to 73 s each on one H100.", "r²SCAN vibrations, for some of the atoms, in the DFT code, 3 runs (100 atoms): 1,562 to 4,280 s each on 16 vCPUs (AMD EPYC, AMD EPYC 9755, Intel Xeon 6975P-C)."]}